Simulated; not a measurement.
{"formula": "Hf6IrSn2", "space_group": "P-62m", "property": "optical response and colour of a metal", "method": {"name": "r²SCAN", "program": "dft", "known_error": "In our tests on 21 metals, its reflectance near 633 nm missed the measured one by 4 percentage points in the median, but by 19 to 28 in copper, TiN and AuAl₂, and in an earlier test by 38 in VN."}, "notes": ["The spectrum is that of independent particles, without local fields or spin–orbit coupling. The free electrons' damping isn't calculated, but taken as 0.1 eV. The transitions between bands are smeared by 0.1 eV, and their lifetimes, which would smooth peaks and dips, are left out.", "A reflectance is a flat surface's at normal incidence, and the colour is that of its mirror reflection in daylight. They and ε are means over polarisations. The film is free-standing and has that mean ε, and the sunlight is AM1.5G. The sphere is far smaller than the wavelength, and a value for a range is a mean over photon energy.", "The lowest plasmon is taken as the first energy at which ε₁ rises through zero with an ε₂ under 2, or under 5 if that zero is sharp. The strongest peak of energy loss can lie far higher. Over 8 eV ε₁ often grazes zero, so the plasmon can be many eV wide, and another zero could have counted. Its energy hasn't been tested against measurement."], "structure": {"cell": {"a": 7.985, "c": 3.453}, "sites": [["Hf", "3f", 0.3942, 0, 0], ["Hf", "3g", 0.7474, 0, 0.5], ["Ir", "1a", 0, 0, 0], ["Sn", "2d", "1/3", "2/3", 0.5]], "relaxed_in": "r²SCAN", "starting_structure": "a calculated one from the Alexandria database"}, "values": {"unscreened_plasma_energy_of_free_electrons_eV": 4.13, "least_unscreened_plasma_energy_over_polarisations_eV": 1.98, "polarisation_of_plasmon_and_onset": "along c", "lowest_plasmon_eV": 17.7, "interband_onset_eV": null, "reflectance_percent": {"450 nm": 47, "550 nm": 51, "633 nm": 53, "650 nm": 53}, "permittivity_at_633_nm": {"ε1": 2.3, "ε2": 20}, "interband_ε2": {"0.5 eV": 39, "0.75 eV": 29, "1 eV": 24, "1.25 eV": 22, "1.5 eV": 21, "2 eV": 20, "3 eV": 12, "5 eV": 10}, "colour_CIELAB": {"L*": 77, "a*": 0, "b*": 4, "C*": 4}, "sunlight_absorbed_by_an_opaque_piece_percent": 45, "daylight_through_a_10_nm_film_percent": 25, "width_of_hyperbolic_range_eV": 0.0, "absorption_of_a_small_sphere_in_water_um2_per_um3": {"400 to 700 nm": 15, "700 to 1350 nm": 5.1}, "mean_interband_ε2_from_800_to_2500_nm": 26}, "ground_state": {"method": "r²SCAN", "program": "dft", "energy_above_hull_meV_per_atom": 0, "magnetic_order": "none"}, "notes_on_the_results": {"notes": ["The free electrons' plasma energy is 4.13 eV (2.0 across c and 6.6 along c). The plasmon is given for light polarised along c, where the crystal conducts best. That polarisation's ε₁ first rises through zero at 2.67 eV, but with an ε₂ of 13 that is too damped to count as a plasmon. The lowest zero that is sharp, or has little loss, is the plasmon at 17.70 eV.", "For light polarised along c, the ε₂ of the transitions between bands is already over 1 at 0.3 eV, the lowest energy that is looked at, so no onset is given. A clear window, in which it stays under 1 just above the plasmon, is looked for only where the plasmon lies under 5 eV.", "At 633 nm, by axis, ε is 5.4 + 21i across c and −4.0 + 17i along c. Depending on the polarisation, it reflects 51% across c and 56% along c, a contrast of 5 points.", "The absorption of a small sphere of it in water has no strong, clear peak between 0.5 and 5 eV, but rises to 47 μm² per μm³ by 5 eV. The sphere's plasmon needs ε₁ near −3.5 and a small ε₂.", "From 0.51 eV to 2.67 eV, ε₁ is negative for one polarisation and positive for another, and that is the widest of several such stretches. But to count as hyperbolic it has to be larger in size than ε₂ in both, and no such range is 0.05 eV wide. Within that stretch it comes nearest at 1.20 eV, where ε is 12 + 25i across c and −17 + 18i along c."]}, "run_times": {"this_property": ["r²SCAN single point with independent-particle optics (9 atoms, 468 k-points, 194 bands, k·p interpolation between the k-points): 89 s on 4 vCPUs (AMD EPYC)."]}}